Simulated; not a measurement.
{"material": "amorphous La₀.₇Ta₀.₃O₁.₈ on GaN", "family": "amorphous insulators on GaN and silicon carbide", "design": {"channel": "GaN", "host": "La", "guest": "Ta", "share": 0.3, "nitrogen": 0}, "what": "one periodic stack of amorphous La₀.₇Ta₀.₃O₁.₈ and GaN(0001), with two interfaces", "formula": "Ga120La25Ta11H18N120O74", "method": "Quenched from the melt with the learned potential PET-MAD, and partly relaxed in r²SCAN with the channel's inner planes held. The barriers use this stack's line-up, HSE06 edges for the channel, and dielectric-dependent PBE0 edges for the vibrating glass. The channel is two mirrored halves, whose backs are capped with hydrogen and face each other across a gap.", "check_against_measurements": {"summary": "Barriers for holes were compared with 18 photoemission values from three groups, mostly of simple oxides on GaN. A change of insulator within one group's values was 0.63 eV off, against 1.03 eV for predicting no change, but among the metal oxides alone it was hardly better than predicting no change. Barriers for electrons failed the same check (1.6 eV off, no better than no change), and oxynitrides, the interface's own dipole and the other properties are unchecked.", "properties": {"barrier for holes": {"bar": "missed, with an error in a change of 0.63 eV, where 0.5 was allowed and predicting no change gives 1.03", "least_change_taken_as_resolved": "0.65 eV"}}, "failed": {"barrier for electrons": "an error in a change of 1.63 eV, against a bar of 0.50 and 1.60 for predicting no change"}}, "known_limit": "Against 12 measured cases on GaN and SiC, ten of this method's conduction edges were within about 0.8 eV, as often high as low. MgO's was about 3 eV too low, and that of an oxide of Al and Ti 1.5 eV too high. So a change in the barrier for electrons between insulators was no better than predicting none.", "caveats": ["By our own rule, a cell is partly crystallised if its cations' strongest Bragg peak is over half a perfect crystal's. Glassy ones have 0.15 to 0.4 of it, and some lie between.", "The hybrid's gaps of these glasses can miss those of real films by about 2 eV either way. Silica's is 9.9 eV against a measured 8.9 (Afanas'ev and Stesmans, 2000), and MgO's barriers on GaN are 2.3 eV for holes and 0.1 for electrons, against a measured 1.2 and 2.8 (Supardan and colleagues, 2019)."], "against_photoemission": "This very pair wasn't compared. In the check's La₂O₃ on GaN, the barrier for holes is 0.97 eV below one group's measured value. This design may miss by another amount.", "quench_ps": 13.8, "partly_crystallised": false, "strongest_bragg_peak_of_the_cations": 0.235, "barriers_ev": {"electrons": 2.625, "holes": -0.109}, "r2scan_gap_at_one_k_point_ev": 1.379, "largest_force_left_ev_angstrom": 0.336, "structure_from_learned_potential": {"lattice_angstrom": [[9.567, 5.524, 0.0], [-9.567, 5.524, 0.0], [0.0, 0.0, 47.229]], "sites_fractional": [["Ga", 0.9953, 0.4989, 0.5942], ["Ga", 0.1657, 0.834, 0.5866], ["Ga", 0.9963, 0.0034, 0.5974], ["Ga", 0.1656, 0.3351, 0.5953], ["Ga", 0.3372, 0.665, 0.5927], ["Ga", 0.3302, 0.1652, 0.5917], ["Ga", 0.4984, 0.4991, 0.5927], ["Ga", 0.6642, 0.8305, 0.5949], ["Ga", 0.4992, 0.9996, 0.5949], ["Ga", 0.6615, 0.3345, 0.5928], ["Ga", 0.8336, 0.674, 0.5955], ["Ga", 0.8302, 0.1654, 0.5865], ["N", 0.1658, 0.6649, 0.5811], ["N", 0.3337, 0.999, 0.5795], ["N", 0.161, 0.1664, 0.5815], ["N", 0.3306, 0.4969, 0.5796], ["N", 0.5001, 0.8331, 0.5803], ["N", 0.4961, 0.3319, 0.5786], ["N", 0.6662, 0.6663, 0.5803], ["N", 0.8302, 0.9979, 0.5803], ["N", 0.6642, 0.1678, 0.5801], ["N", 0.8328, 0.5046, 0.5815], ["N", 0.0008, 0.8396, 0.5808], ["N", 0.9977, 0.3345, 0.5803], ["Ga", 0.1669, 0.6651, 0.5383], ["Ga", 0.3352, 0.0014, 0.5379], ["Ga", 0.1651, 0.1665, 0.5396], ["Ga", 0.3333, 0.499, 0.5387], ["Ga", 0.5007, 0.8334, 0.5391], ["Ga", 0.4996, 0.3338, 0.5382], ["Ga", 0.6664, 0.6664, 0.5391], ["Ga", 0.8329, 0.9977, 0.5385], ["Ga", 0.6648, 0.1668, 0.5381], ["Ga", 0.8332, 0.5011, 0.5395], ["Ga", 0.998, 0.8342, 0.5386], ["Ga", 0.0017, 0.3349, 0.5383], ["N", 0.0, 0.5, 0.5255], ["N", 0.1667, 0.8333, 0.5255], ["N", 0.0, 0.0, 0.5255], ["N", 0.1667, 0.3333, 0.5255], ["N", 0.3333, 0.6667, 0.5255], ["N", 0.3333, 0.1667, 0.5255], ["N", 0.5, 0.5, 0.5255], ["N", 0.6667, 0.8333, 0.5255], ["N", 0.5, 0.0, 0.5255], ["N", 0.6667, 0.3333, 0.5255], ["N", 0.8333, 0.6667, 0.5255], ["N", 0.8333, 0.1667, 0.5255], ["Ga", 0.0, 0.5, 0.4841], ["Ga", 0.1667, 0.8333, 0.4841], ["Ga", 0.0, 0.0, 0.4841], ["Ga", 0.1667, 0.3333, 0.4841], ["Ga", 0.3333, 0.6667, 0.4841], ["Ga", 0.3333, 0.1667, 0.4841], ["Ga", 0.5, 0.5, 0.4841], ["Ga", 0.6667, 0.8333, 0.4841], ["Ga", 0.5, 0.0, 0.4841], ["Ga", 0.6667, 0.3333, 0.4841], ["Ga", 0.8333, 0.6667, 0.4841], ["Ga", 0.8333, 0.1667, 0.4841], ["N", 0.1667, 0.6667, 0.4705], ["N", 0.3333, 1.0, 0.4705], ["N", 0.1667, 0.1667, 0.4705], ["N", 0.3333, 0.5, 0.4705], ["N", 0.5, 0.8333, 0.4705], ["N", 0.5, 0.3333, 0.4705], ["N", 0.6667, 0.6667, 0.4705], ["N", 0.8333, 1.0, 0.4705], ["N", 0.6667, 0.1667, 0.4705], ["N", 0.8333, 0.5, 0.4705], ["N", 0.0, 0.8333, 0.4705], ["N", 1.0, 0.3333, 0.4705], ["Ga", 0.1667, 0.6667, 0.4291], ["Ga", 0.3333, 1.0, 0.4291], ["Ga", 0.1667, 0.1667, 0.4291], ["Ga", 0.3333, 0.5, 0.4291], ["Ga", 0.5, 0.8333, 0.4291], ["Ga", 0.5, 0.3333, 0.4291], ["Ga", 0.6667, 0.6667, 0.4291], ["Ga", 0.8333, 1.0, 0.4291], ["Ga", 0.6667, 0.1667, 0.4291], ["Ga", 0.8333, 0.5, 0.4291], ["Ga", 0.0, 0.8333, 0.4291], ["Ga", 1.0, 0.3333, 0.4291], ["N", 0.0, 0.5, 0.4156], ["N", 0.1667, 0.8333, 0.4156], ["N", 0.0, 0.0, 0.4156], ["N", 0.1667, 0.3333, 0.4156], ["N", 0.3333, 0.6667, 0.4156], ["N", 0.3333, 0.1667, 0.4156], ["N", 0.5, 0.5, 0.4156], ["N", 0.6667, 0.8333, 0.4156], ["N", 0.5, 0.0, 0.4156], ["N", 0.6667, 0.3333, 0.4156], ["N", 0.8333, 0.6667, 0.4156], ["N", 0.8333, 0.1667, 0.4156], ["Ga", 0.0, 0.5, 0.3741], ["Ga", 0.1667, 0.8333, 0.3741], ["Ga", 0.0, 0.0, 0.3741], ["Ga", 0.1667, 0.3333, 0.3741], ["Ga", 0.3333, 0.6667, 0.3741], ["Ga", 0.3333, 0.1667, 0.3741], ["Ga", 0.5, 0.5, 0.3741], ["Ga", 0.6667, 0.8333, 0.3741], ["Ga", 0.5, 0.0, 0.3741], ["Ga", 0.6667, 0.3333, 0.3741], ["Ga", 0.8333, 0.6667, 0.3741], ["Ga", 0.8333, 0.1667, 0.3741], ["N", 0.1667, 0.6667, 0.3606], ["N", 0.3333, 1.0, 0.3606], ["N", 0.1667, 0.1667, 0.3606], ["N", 0.3333, 0.5, 0.3606], ["N", 0.5, 0.8333, 0.3606], ["N", 0.5, 0.3333, 0.3606], ["N", 0.6667, 0.6667, 0.3606], ["N", 0.8333, 1.0, 0.3606], ["N", 0.6667, 0.1667, 0.3606], ["N", 0.8333, 0.5, 0.3606], ["N", 0.0, 0.8333, 0.3606], ["N", 1.0, 0.3333, 0.3606], ["H", 0.3333, 1.0, 0.339], ["H", 0.1667, 0.1667, 0.339], ["H", 0.3333, 0.5, 0.339], ["H", 0.5, 0.8333, 0.339], ["H", 0.6667, 0.6667, 0.339], ["H", 0.6667, 0.1667, 0.339], ["H", 0.8333, 0.5, 0.339], ["H", 0.0, 0.8333, 0.339], ["H", 1.0, 0.3333, 0.339], ["Ga", 0.9975, 0.503, 0.9954], ["Ga", 0.1917, 0.8404, 0.9984], ["Ga", 0.0137, 0.9966, 0.0036], ["Ga", 0.1646, 0.332, 0.9999], ["Ga", 0.3466, 0.6649, 0.9974], ["Ga", 0.3382, 0.1714, 0.0017], ["Ga", 0.5072, 0.5022, 1.0], ["Ga", 0.6788, 0.8587, 0.9996], ["Ga", 0.4846, 0.9873, 0.9993], ["Ga", 0.6632, 0.3242, 0.9988], ["Ga", 0.8349, 0.6648, 0.0082], ["Ga", 0.8206, 0.1469, 0.9998], ["N", 0.1734, 0.6626, 0.0106], ["N", 0.335, 0.0071, 0.016], ["N", 0.1715, 0.1716, 0.0149], ["N", 0.3358, 0.4965, 0.0128], ["N", 0.5029, 0.8321, 0.0132], ["N", 0.506, 0.3374, 0.0138], ["N", 0.6724, 0.6796, 0.0123], ["N", 0.85, 0.0012, 0.016], ["N", 0.6584, 0.1547, 0.0131], ["N", 0.831, 0.4945, 0.0131], ["N", 0.0109, 0.8246, 0.0138], ["N", 0.9909, 0.329, 0.0098], ["Ga", 0.1676, 0.6659, 0.0535], ["Ga", 0.3337, 0.0008, 0.0562], ["Ga", 0.1681, 0.1683, 0.0557], ["Ga", 0.3334, 0.4998, 0.0545], ["Ga", 0.4997, 0.8332, 0.0548], ["Ga", 0.501, 0.3337, 0.055], ["Ga", 0.6654, 0.6686, 0.0554], ["Ga", 0.835, 0.0002, 0.0563], ["Ga", 0.6648, 0.1646, 0.0546], ["Ga", 0.8333, 0.4965, 0.0554], ["Ga", 0.0034, 0.8338, 0.0561], ["Ga", 0.9984, 0.3327, 0.0536], ["N", 0.0, 0.5, 0.0685], ["N", 0.1667, 0.8333, 0.0685], ["N", 0.0, 0.0, 0.0685], ["N", 0.1667, 0.3333, 0.0685], ["N", 0.3333, 0.6667, 0.0685], ["N", 0.3333, 0.1667, 0.0685], ["N", 0.5, 0.5, 0.0685], ["N", 0.6667, 0.8333, 0.0685], ["N", 0.5, 0.0, 0.0685], ["N", 0.6667, 0.3333, 0.0685], ["N", 0.8333, 0.6667, 0.0685], ["N", 0.8333, 0.1667, 0.0685], ["Ga", 0.0, 0.5, 0.11], ["Ga", 0.1667, 0.8333, 0.11], ["Ga", 0.0, 0.0, 0.11], ["Ga", 0.1667, 0.3333, 0.11], ["Ga", 0.3333, 0.6667, 0.11], ["Ga", 0.3333, 0.1667, 0.11], ["Ga", 0.5, 0.5, 0.11], ["Ga", 0.6667, 0.8333, 0.11], ["Ga", 0.5, 0.0, 0.11], ["Ga", 0.6667, 0.3333, 0.11], ["Ga", 0.8333, 0.6667, 0.11], ["Ga", 0.8333, 0.1667, 0.11], ["N", 0.1667, 0.6667, 0.1235], ["N", 0.3333, 1.0, 0.1235], ["N", 0.1667, 0.1667, 0.1235], ["N", 0.3333, 0.5, 0.1235], ["N", 0.5, 0.8333, 0.1235], ["N", 0.5, 0.3333, 0.1235], ["N", 0.6667, 0.6667, 0.1235], ["N", 0.8333, 1.0, 0.1235], ["N", 0.6667, 0.1667, 0.1235], ["N", 0.8333, 0.5, 0.1235], ["N", 0.0, 0.8333, 0.1235], ["N", 1.0, 0.3333, 0.1235], ["Ga", 0.1667, 0.6667, 0.165], ["Ga", 0.3333, 1.0, 0.165], ["Ga", 0.1667, 0.1667, 0.165], ["Ga", 0.3333, 0.5, 0.165], ["Ga", 0.5, 0.8333, 0.165], ["Ga", 0.5, 0.3333, 0.165], ["Ga", 0.6667, 0.6667, 0.165], ["Ga", 0.8333, 1.0, 0.165], ["Ga", 0.6667, 0.1667, 0.165], ["Ga", 0.8333, 0.5, 0.165], ["Ga", 0.0, 0.8333, 0.165], ["Ga", 1.0, 0.3333, 0.165], ["N", 0.0, 0.5, 0.1785], ["N", 0.1667, 0.8333, 0.1785], ["N", 0.0, 0.0, 0.1785], ["N", 0.1667, 0.3333, 0.1785], ["N", 0.3333, 0.6667, 0.1785], ["N", 0.3333, 0.1667, 0.1785], ["N", 0.5, 0.5, 0.1785], ["N", 0.6667, 0.8333, 0.1785], ["N", 0.5, 0.0, 0.1785], ["N", 0.6667, 0.3333, 0.1785], ["N", 0.8333, 0.6667, 0.1785], ["N", 0.8333, 0.1667, 0.1785], ["Ga", 0.0, 0.5, 0.22], ["Ga", 0.1667, 0.8333, 0.22], ["Ga", 0.0, 0.0, 0.22], ["Ga", 0.1667, 0.3333, 0.22], ["Ga", 0.3333, 0.6667, 0.22], ["Ga", 0.3333, 0.1667, 0.22], ["Ga", 0.5, 0.5, 0.22], ["Ga", 0.6667, 0.8333, 0.22], ["Ga", 0.5, 0.0, 0.22], ["Ga", 0.6667, 0.3333, 0.22], ["Ga", 0.8333, 0.6667, 0.22], ["Ga", 0.8333, 0.1667, 0.22], ["N", 0.1667, 0.6667, 0.2335], ["N", 0.3333, 1.0, 0.2335], ["N", 0.1667, 0.1667, 0.2335], ["N", 0.3333, 0.5, 0.2335], ["N", 0.5, 0.8333, 0.2335], ["N", 0.5, 0.3333, 0.2335], ["N", 0.6667, 0.6667, 0.2335], ["N", 0.8333, 1.0, 0.2335], ["N", 0.6667, 0.1667, 0.2335], ["N", 0.8333, 0.5, 0.2335], ["N", 0.0, 0.8333, 0.2335], ["N", 1.0, 0.3333, 0.2335], ["H", 0.3333, 1.0, 0.2551], ["H", 0.1667, 0.1667, 0.2551], ["H", 0.3333, 0.5, 0.2551], ["H", 0.5, 0.8333, 0.2551], ["H", 0.6667, 0.6667, 0.2551], ["H", 0.6667, 0.1667, 0.2551], ["H", 0.8333, 0.5, 0.2551], ["H", 0.0, 0.8333, 0.2551], ["H", 1.0, 0.3333, 0.2551], ["O", 0.0059, 0.0476, 0.7738], ["Ta", 0.3097, 0.0715, 0.8277], ["O", 0.146, 0.3548, 0.6333], ["La", 0.8104, 0.5117, 0.6631], ["O", 0.6325, 0.9528, 0.7666], ["La", 0.4951, 0.8456, 0.663], ["O", 0.9916, 0.8324, 0.7407], ["O", 0.1547, 0.1437, 0.7219], ["O", 0.7672, 0.845, 0.739], ["O", 0.8013, 0.8508, 0.8291], ["O", 0.4718, 0.4717, 0.7376], ["O", 0.6409, 0.3362, 0.6308], ["Ta", 0.0267, 0.3663, 0.8713], ["O", 0.6403, 0.7687, 0.9184], ["O", 0.6682, 0.8192, 0.6333], ["O", 0.5314, 0.8667, 0.8274], ["Ta", 0.4988, 0.5913, 0.9309], ["Ta", 0.9801, 0.0008, 0.7361], ["O", 0.1683, 0.8092, 0.7818], ["O", 0.9647, 0.0068, 0.6352], ["O", 0.6451, 0.1032, 0.7194], ["O", 0.892, 0.5369, 0.7068], ["O", 0.4943, 0.6256, 0.8559], ["O", 0.0663, 0.9796, 0.9672], ["O", 0.9296, 0.5599, 0.7667], ["Ta", 0.1645, 0.1567, 0.9442], ["O", 0.7644, 0.0088, 0.8709], ["O", 0.3424, 0.7039, 0.7774], ["La", 0.705, 0.1009, 0.8216], ["O", 0.3549, 0.8347, 0.9006], ["O", 0.7249, 0.6357, 0.7838], ["O", 0.9789, 0.9343, 0.687], ["O", 0.5027, 0.992, 0.6324], ["O", 0.34, 0.89, 0.9683], ["La", 0.3242, 0.5564, 0.7319], ["O", 0.2718, 0.8887, 0.8379], ["O", 0.3302, 0.1661, 0.9627], ["O", 0.8625, 0.6169, 0.9003], ["Ta", 0.8165, 0.8392, 0.6619], ["O", 0.6356, 0.3549, 0.7488], ["La", 0.7455, 0.6039, 0.7345], ["Ta", 0.1709, 0.5336, 0.6537], ["O", 0.3904, 0.1766, 0.8588], ["O", 0.8702, 0.322, 0.8501], ["O", 0.6362, 0.4427, 0.8342], ["O", 0.9484, 0.336, 0.9086], ["Ta", 0.9331, 0.0114, 0.8546], ["O", 0.2684, 0.1908, 0.9111], ["La", 0.6004, 0.7515, 0.7939], ["Ta", 0.1233, 0.6217, 0.7705], ["La", 0.8429, 0.4649, 0.8147], ["O", 0.4964, 0.8024, 0.7161], ["O", 0.166, 0.4416, 0.6869], ["Ta", 0.6782, 0.9538, 0.7262], ["O", 0.9845, 0.0561, 0.9263], ["O", 0.1857, 0.4012, 0.845], ["O", 0.3895, 0.6509, 0.959], ["La", 0.3526, 0.3652, 0.8746], ["O", 0.3971, 0.5137, 0.7978], ["O", 0.8576, 0.7124, 0.6335], ["O", 0.3389, 0.6394, 0.6316], ["O", 0.4901, 0.4767, 0.6316], ["La", 0.8273, 0.3195, 0.7405], ["O", 0.6615, 0.2959, 0.9612], ["O", 0.9214, 0.8713, 0.8812], ["O", 0.7248, 0.0044, 0.9697], ["O", 0.0906, 0.5311, 0.8075], ["La", 0.0882, 0.1855, 0.6752], ["O", 0.0024, 0.5011, 0.6341], ["La", 0.5331, 0.8313, 0.8779], ["O", 0.0398, 0.1921, 0.8751], ["O", 0.7413, 0.6721, 0.6827], ["La", 0.7204, 0.639, 0.8635], ["La", 0.798, 0.0927, 0.9216], ["O", 0.2818, 0.2044, 0.803], ["La", 0.7732, 0.4026, 0.9231], ["O", 0.9315, 0.679, 0.8357], ["La", 0.5111, 0.3912, 0.7918], ["La", 0.0975, 0.7838, 0.8722], ["La", 0.1287, 0.8099, 0.7052], ["La", 0.3035, 0.6395, 0.8296], ["O", 0.5835, 0.3464, 0.6827], ["O", 0.1209, 0.5669, 0.8749], ["O", 0.7244, 0.9219, 0.6829], ["Ta", 0.4662, 0.319, 0.6506], ["O", 0.55, 0.4878, 0.9049], ["O", 0.3341, 0.5335, 0.9086], ["O", 0.3393, 0.1587, 0.6302], ["O", 0.0973, 0.9984, 0.8367], ["O", 0.461, 0.107, 0.8021], ["O", 0.9277, 0.1261, 0.8225], ["La", 0.9211, 0.8144, 0.9305], ["La", 0.2084, 0.648, 0.9305], ["O", 0.8038, 0.265, 0.7874], ["O", 0.2163, 0.7086, 0.6697], ["La", 0.9685, 0.8266, 0.7966], ["O", 0.624, 0.1388, 0.9095], ["O", 0.5557, 0.5254, 0.9621], ["La", 0.4029, 0.9357, 0.7628], ["O", 0.1344, 0.8546, 0.9198], ["O", 0.3259, 0.9963, 0.7225], ["O", 0.1093, 0.4362, 0.7564], ["O", 0.8891, 0.1056, 0.722], ["La", 0.1191, 0.2872, 0.7971], ["O", 0.9909, 0.5414, 0.9572], ["La", 0.4234, 0.2446, 0.7211], ["O", 0.3256, 0.2853, 0.6778], ["O", 0.1979, 0.6895, 0.7327], ["O", 0.1628, 0.3111, 0.9601], ["La", 0.3963, 0.0462, 0.9262]]}, "structure_after_r2scan": {"lattice_angstrom": [[9.567, 5.524, 0.0], [-9.567, 5.524, 0.0], [0.0, 0.0, 47.229]], "sites_fractional": [["Ga", 0.9951, 0.5003, 0.5949], ["Ga", 0.1663, 0.8353, 0.5875], ["Ga", 0.9968, 0.0054, 0.598], ["Ga", 0.1663, 0.3371, 0.5959], ["Ga", 0.3381, 0.6662, 0.5934], ["Ga", 0.3312, 0.1659, 0.5926], ["Ga", 0.4991, 0.5001, 0.5935], ["Ga", 0.6643, 0.8315, 0.5954], ["Ga", 0.4997, 0.001, 0.5957], ["Ga", 0.6626, 0.3359, 0.5936], ["Ga", 0.8342, 0.676, 0.5963], ["Ga", 0.831, 0.166, 0.5875], ["N", 0.1663, 0.666, 0.5812], ["N", 0.3342, 0.0, 0.5796], ["N", 0.1625, 0.1684, 0.5817], ["N", 0.3317, 0.4985, 0.5799], ["N", 0.5004, 0.8344, 0.5805], ["N", 0.4967, 0.3329, 0.5789], ["N", 0.6665, 0.6674, 0.5806], ["N", 0.8305, 0.9987, 0.5803], ["N", 0.6652, 0.1691, 0.5803], ["N", 0.8335, 0.5066, 0.5816], ["N", 0.0015, 0.8413, 0.581], ["N", 0.9978, 0.3359, 0.5805], ["Ga", 0.167, 0.6653, 0.5388], ["Ga", 0.3352, 0.0015, 0.5383], ["Ga", 0.1653, 0.1668, 0.5402], ["Ga", 0.3334, 0.4991, 0.5391], ["Ga", 0.5008, 0.8336, 0.5396], ["Ga", 0.4996, 0.3339, 0.5386], ["Ga", 0.6665, 0.6665, 0.5396], ["Ga", 0.8329, 0.9978, 0.5389], ["Ga", 0.6649, 0.167, 0.5387], ["Ga", 0.8332, 0.5015, 0.5399], ["Ga", 0.9981, 0.8345, 0.5392], ["Ga", 0.0015, 0.3349, 0.5388], ["N", 0.0, 0.5, 0.5255], ["N", 0.1667, 0.8333, 0.5255], ["N", 0.0, 0.0, 0.5255], ["N", 0.1667, 0.3333, 0.5255], ["N", 0.3333, 0.6667, 0.5255], ["N", 0.3333, 0.1667, 0.5255], ["N", 0.5, 0.5, 0.5255], ["N", 0.6667, 0.8333, 0.5255], ["N", 0.5, 0.0, 0.5255], ["N", 0.6667, 0.3333, 0.5255], ["N", 0.8333, 0.6667, 0.5255], ["N", 0.8333, 0.1667, 0.5255], ["Ga", 0.0, 0.5, 0.4841], ["Ga", 0.1667, 0.8333, 0.4841], ["Ga", 0.0, 0.0, 0.4841], ["Ga", 0.1667, 0.3333, 0.4841], ["Ga", 0.3333, 0.6667, 0.4841], ["Ga", 0.3333, 0.1667, 0.4841], ["Ga", 0.5, 0.5, 0.4841], ["Ga", 0.6667, 0.8333, 0.4841], ["Ga", 0.5, 0.0, 0.4841], ["Ga", 0.6667, 0.3333, 0.4841], ["Ga", 0.8333, 0.6667, 0.4841], ["Ga", 0.8333, 0.1667, 0.4841], ["N", 0.1667, 0.6667, 0.4705], ["N", 0.3333, 1.0, 0.4705], ["N", 0.1667, 0.1667, 0.4705], ["N", 0.3333, 0.5, 0.4705], ["N", 0.5, 0.8333, 0.4705], ["N", 0.5, 0.3333, 0.4705], ["N", 0.6667, 0.6667, 0.4705], ["N", 0.8333, 1.0, 0.4705], ["N", 0.6667, 0.1667, 0.4705], ["N", 0.8333, 0.5, 0.4705], ["N", 0.0, 0.8333, 0.4705], ["N", 1.0, 0.3333, 0.4705], ["Ga", 0.1667, 0.6667, 0.4291], ["Ga", 0.3333, 1.0, 0.4291], ["Ga", 0.1667, 0.1667, 0.4291], ["Ga", 0.3333, 0.5, 0.4291], ["Ga", 0.5, 0.8333, 0.4291], ["Ga", 0.5, 0.3333, 0.4291], ["Ga", 0.6667, 0.6667, 0.4291], ["Ga", 0.8333, 1.0, 0.4291], ["Ga", 0.6667, 0.1667, 0.4291], ["Ga", 0.8333, 0.5, 0.4291], ["Ga", 0.0, 0.8333, 0.4291], ["Ga", 1.0, 0.3333, 0.4291], ["N", 0.0, 0.5, 0.4156], ["N", 0.1667, 0.8333, 0.4156], ["N", 0.0, 0.0, 0.4156], ["N", 0.1667, 0.3333, 0.4156], ["N", 0.3333, 0.6667, 0.4156], ["N", 0.3333, 0.1667, 0.4156], ["N", 0.5, 0.5, 0.4156], ["N", 0.6667, 0.8333, 0.4156], ["N", 0.5, 0.0, 0.4156], ["N", 0.6667, 0.3333, 0.4156], ["N", 0.8333, 0.6667, 0.4156], ["N", 0.8333, 0.1667, 0.4156], ["Ga", 0.0, 0.5, 0.3741], ["Ga", 0.1667, 0.8333, 0.3741], ["Ga", 0.0, 0.0, 0.3741], ["Ga", 0.1667, 0.3333, 0.3741], ["Ga", 0.3333, 0.6667, 0.3741], ["Ga", 0.3333, 0.1667, 0.3741], ["Ga", 0.5, 0.5, 0.3741], ["Ga", 0.6667, 0.8333, 0.3741], ["Ga", 0.5, 0.0, 0.3741], ["Ga", 0.6667, 0.3333, 0.3741], ["Ga", 0.8333, 0.6667, 0.3741], ["Ga", 0.8333, 0.1667, 0.3741], ["N", 0.1667, 0.6667, 0.3606], ["N", 0.3333, 1.0, 0.3606], ["N", 0.1667, 0.1667, 0.3606], ["N", 0.3333, 0.5, 0.3606], ["N", 0.5, 0.8333, 0.3606], ["N", 0.5, 0.3333, 0.3606], ["N", 0.6667, 0.6667, 0.3606], ["N", 0.8333, 1.0, 0.3606], ["N", 0.6667, 0.1667, 0.3606], ["N", 0.8333, 0.5, 0.3606], ["N", 0.0, 0.8333, 0.3606], ["N", 1.0, 0.3333, 0.3606], ["H", 0.3333, 1.0, 0.339], ["H", 0.1667, 0.1667, 0.339], ["H", 0.3333, 0.5, 0.339], ["H", 0.5, 0.8333, 0.339], ["H", 0.6667, 0.6667, 0.339], ["H", 0.6667, 0.1667, 0.339], ["H", 0.8333, 0.5, 0.339], ["H", 0.0, 0.8333, 0.339], ["H", 1.0, 0.3333, 0.339], ["Ga", 0.0008, 0.5059, 0.9965], ["Ga", 0.1915, 0.8389, 0.9982], ["Ga", 0.0125, 0.9962, 0.0036], ["Ga", 0.1645, 0.3304, 0.9999], ["Ga", 0.3437, 0.6639, 0.9959], ["Ga", 0.3367, 0.1691, 0.0012], ["Ga", 0.5065, 0.5017, 0.9989], ["Ga", 0.6782, 0.8585, 0.9995], ["Ga", 0.4835, 0.9865, 0.9988], ["Ga", 0.6676, 0.3262, 0.9981], ["Ga", 0.8366, 0.6647, 0.0077], ["Ga", 0.8207, 0.1476, 0.0001], ["N", 0.176, 0.6641, 0.012], ["N", 0.3349, 0.0069, 0.0163], ["N", 0.1714, 0.1707, 0.0152], ["N", 0.3361, 0.4962, 0.0124], ["N", 0.5017, 0.8302, 0.0129], ["N", 0.5072, 0.337, 0.013], ["N", 0.6728, 0.6785, 0.012], ["N", 0.8491, 0.0008, 0.0163], ["N", 0.658, 0.1553, 0.013], ["N", 0.8321, 0.495, 0.0137], ["N", 0.0113, 0.8249, 0.0143], ["N", 0.992, 0.3294, 0.0104], ["Ga", 0.1685, 0.6665, 0.0534], ["Ga", 0.3336, 0.001, 0.056], ["Ga", 0.1683, 0.1683, 0.0555], ["Ga", 0.3334, 0.5, 0.0539], ["Ga", 0.4989, 0.8326, 0.0543], ["Ga", 0.5011, 0.3335, 0.0542], ["Ga", 0.6654, 0.6687, 0.0549], ["Ga", 0.835, 0.0003, 0.0562], ["Ga", 0.6642, 0.1645, 0.0542], ["Ga", 0.8332, 0.4966, 0.0552], ["Ga", 0.0037, 0.8336, 0.0558], ["Ga", 0.9985, 0.3328, 0.0533], ["N", 0.0, 0.5, 0.0685], ["N", 0.1667, 0.8333, 0.0685], ["N", 0.0, 0.0, 0.0685], ["N", 0.1667, 0.3333, 0.0685], ["N", 0.3333, 0.6667, 0.0685], ["N", 0.3333, 0.1667, 0.0685], ["N", 0.5, 0.5, 0.0685], ["N", 0.6667, 0.8333, 0.0685], ["N", 0.5, 0.0, 0.0685], ["N", 0.6667, 0.3333, 0.0685], ["N", 0.8333, 0.6667, 0.0685], ["N", 0.8333, 0.1667, 0.0685], ["Ga", 0.0, 0.5, 0.11], ["Ga", 0.1667, 0.8333, 0.11], ["Ga", 0.0, 0.0, 0.11], ["Ga", 0.1667, 0.3333, 0.11], ["Ga", 0.3333, 0.6667, 0.11], ["Ga", 0.3333, 0.1667, 0.11], ["Ga", 0.5, 0.5, 0.11], ["Ga", 0.6667, 0.8333, 0.11], ["Ga", 0.5, 0.0, 0.11], ["Ga", 0.6667, 0.3333, 0.11], ["Ga", 0.8333, 0.6667, 0.11], ["Ga", 0.8333, 0.1667, 0.11], ["N", 0.1667, 0.6667, 0.1235], ["N", 0.3333, 1.0, 0.1235], ["N", 0.1667, 0.1667, 0.1235], ["N", 0.3333, 0.5, 0.1235], ["N", 0.5, 0.8333, 0.1235], ["N", 0.5, 0.3333, 0.1235], ["N", 0.6667, 0.6667, 0.1235], ["N", 0.8333, 1.0, 0.1235], ["N", 0.6667, 0.1667, 0.1235], ["N", 0.8333, 0.5, 0.1235], ["N", 0.0, 0.8333, 0.1235], ["N", 1.0, 0.3333, 0.1235], ["Ga", 0.1667, 0.6667, 0.165], ["Ga", 0.3333, 1.0, 0.165], ["Ga", 0.1667, 0.1667, 0.165], ["Ga", 0.3333, 0.5, 0.165], ["Ga", 0.5, 0.8333, 0.165], ["Ga", 0.5, 0.3333, 0.165], ["Ga", 0.6667, 0.6667, 0.165], ["Ga", 0.8333, 1.0, 0.165], ["Ga", 0.6667, 0.1667, 0.165], ["Ga", 0.8333, 0.5, 0.165], ["Ga", 0.0, 0.8333, 0.165], ["Ga", 1.0, 0.3333, 0.165], ["N", 0.0, 0.5, 0.1785], ["N", 0.1667, 0.8333, 0.1785], ["N", 0.0, 0.0, 0.1785], ["N", 0.1667, 0.3333, 0.1785], ["N", 0.3333, 0.6667, 0.1785], ["N", 0.3333, 0.1667, 0.1785], ["N", 0.5, 0.5, 0.1785], ["N", 0.6667, 0.8333, 0.1785], ["N", 0.5, 0.0, 0.1785], ["N", 0.6667, 0.3333, 0.1785], ["N", 0.8333, 0.6667, 0.1785], ["N", 0.8333, 0.1667, 0.1785], ["Ga", 0.0, 0.5, 0.22], ["Ga", 0.1667, 0.8333, 0.22], ["Ga", 0.0, 0.0, 0.22], ["Ga", 0.1667, 0.3333, 0.22], ["Ga", 0.3333, 0.6667, 0.22], ["Ga", 0.3333, 0.1667, 0.22], ["Ga", 0.5, 0.5, 0.22], ["Ga", 0.6667, 0.8333, 0.22], ["Ga", 0.5, 0.0, 0.22], ["Ga", 0.6667, 0.3333, 0.22], ["Ga", 0.8333, 0.6667, 0.22], ["Ga", 0.8333, 0.1667, 0.22], ["N", 0.1667, 0.6667, 0.2335], ["N", 0.3333, 1.0, 0.2335], ["N", 0.1667, 0.1667, 0.2335], ["N", 0.3333, 0.5, 0.2335], ["N", 0.5, 0.8333, 0.2335], ["N", 0.5, 0.3333, 0.2335], ["N", 0.6667, 0.6667, 0.2335], ["N", 0.8333, 1.0, 0.2335], ["N", 0.6667, 0.1667, 0.2335], ["N", 0.8333, 0.5, 0.2335], ["N", 0.0, 0.8333, 0.2335], ["N", 1.0, 0.3333, 0.2335], ["H", 0.3333, 1.0, 0.2551], ["H", 0.1667, 0.1667, 0.2551], ["H", 0.3333, 0.5, 0.2551], ["H", 0.5, 0.8333, 0.2551], ["H", 0.6667, 0.6667, 0.2551], ["H", 0.6667, 0.1667, 0.2551], ["H", 0.8333, 0.5, 0.2551], ["H", 0.0, 0.8333, 0.2551], ["H", 1.0, 0.3333, 0.2551], ["O", 0.0075, 0.0639, 0.7749], ["Ta", 0.3018, 0.0623, 0.8305], ["O", 0.1449, 0.3608, 0.6334], ["La", 0.8095, 0.5214, 0.6643], ["O", 0.6291, 0.9526, 0.768], ["La", 0.4962, 0.8497, 0.6637], ["O", 0.9977, 0.8493, 0.7419], ["O", 0.155, 0.1601, 0.7225], ["O", 0.7726, 0.8586, 0.7401], ["O", 0.7989, 0.8787, 0.8287], ["O", 0.4669, 0.4867, 0.7371], ["O", 0.6448, 0.341, 0.6313], ["Ta", 0.0111, 0.3594, 0.8688], ["O", 0.619, 0.7531, 0.9163], ["O", 0.667, 0.8236, 0.6336], ["O", 0.526, 0.8805, 0.8285], ["Ta", 0.4822, 0.5758, 0.929], ["Ta", 0.9818, 0.0145, 0.7375], ["O", 0.1651, 0.8207, 0.7865], ["O", 0.9644, 0.0159, 0.6353], ["O", 0.6393, 0.1091, 0.7231], ["O", 0.8875, 0.5441, 0.7076], ["O", 0.4856, 0.6407, 0.8556], ["O", 0.0568, 0.9746, 0.9674], ["O", 0.924, 0.5778, 0.7685], ["Ta", 0.1553, 0.1496, 0.9434], ["O", 0.7714, 0.024, 0.8734], ["O", 0.3348, 0.7085, 0.7794], ["La", 0.723, 0.0915, 0.8164], ["O", 0.3312, 0.8118, 0.902], ["O", 0.7088, 0.6377, 0.7858], ["O", 0.9802, 0.9432, 0.6872], ["O", 0.5024, 0.9978, 0.633], ["O", 0.3393, 0.8895, 0.9694], ["La", 0.3165, 0.5696, 0.7316], ["O", 0.2693, 0.8804, 0.8423], ["O", 0.3221, 0.1598, 0.9626], ["O", 0.8489, 0.6132, 0.902], ["Ta", 0.8173, 0.8485, 0.6626], ["O", 0.6305, 0.3649, 0.7505], ["La", 0.7378, 0.6123, 0.7362], ["Ta", 0.1702, 0.5394, 0.6538], ["O", 0.385, 0.1579, 0.8625], ["O", 0.8492, 0.3173, 0.8492], ["O", 0.6116, 0.4401, 0.8358], ["O", 0.9376, 0.3467, 0.9073], ["Ta", 0.9337, 0.0188, 0.8564], ["O", 0.2617, 0.1892, 0.911], ["La", 0.5693, 0.7358, 0.7961], ["Ta", 0.1173, 0.6356, 0.7726], ["La", 0.8251, 0.463, 0.8144], ["O", 0.4975, 0.8108, 0.7159], ["O", 0.1586, 0.4442, 0.687], ["Ta", 0.6782, 0.9629, 0.7276], ["O", 0.9715, 0.0538, 0.9273], ["O", 0.1791, 0.4108, 0.8453], ["O", 0.3732, 0.6356, 0.9578], ["La", 0.3341, 0.349, 0.8715], ["O", 0.3757, 0.4998, 0.7973], ["O", 0.861, 0.7206, 0.6338], ["O", 0.3406, 0.645, 0.6321], ["O", 0.4917, 0.4797, 0.632], ["La", 0.8291, 0.3335, 0.7401], ["O", 0.6898, 0.3097, 0.9607], ["O", 0.9025, 0.8672, 0.8818], ["O", 0.7239, 0.0058, 0.9705], ["O", 0.0806, 0.5379, 0.8086], ["La", 0.0862, 0.193, 0.6759], ["O", 0.002, 0.5095, 0.6345], ["La", 0.5334, 0.8623, 0.8785], ["O", 0.0455, 0.2007, 0.8777], ["O", 0.7413, 0.6826, 0.6833], ["La", 0.6992, 0.6428, 0.8635], ["La", 0.7995, 0.1106, 0.9232], ["O", 0.2751, 0.2132, 0.8124], ["La", 0.7338, 0.3909, 0.9176], ["O", 0.906, 0.6757, 0.8359], ["La", 0.496, 0.3805, 0.7932], ["La", 0.0731, 0.7781, 0.8723], ["La", 0.1312, 0.8275, 0.7053], ["La", 0.2876, 0.6566, 0.8344], ["O", 0.5824, 0.3505, 0.6829], ["O", 0.1009, 0.561, 0.8739], ["O", 0.7264, 0.9321, 0.6831], ["Ta", 0.466, 0.32, 0.6508], ["O", 0.5398, 0.4745, 0.9036], ["O", 0.3103, 0.4981, 0.9087], ["O", 0.3402, 0.156, 0.6307], ["O", 0.0907, 0.9865, 0.8401], ["O", 0.4443, 0.1077, 0.8021], ["O", 0.9521, 0.1545, 0.8265], ["La", 0.9017, 0.8114, 0.9306], ["La", 0.1804, 0.6068, 0.9269], ["O", 0.8112, 0.2748, 0.7861], ["O", 0.2203, 0.7117, 0.6713], ["La", 0.9542, 0.8301, 0.797], ["O", 0.5988, 0.1075, 0.9092], ["O", 0.5511, 0.5241, 0.9611], ["La", 0.3985, 0.9419, 0.7632], ["O", 0.119, 0.8723, 0.9182], ["O", 0.3232, 0.0136, 0.7234], ["O", 0.1016, 0.4559, 0.7557], ["O", 0.8862, 0.1152, 0.7224], ["La", 0.128, 0.3139, 0.7971], ["O", 0.0082, 0.561, 0.96], ["La", 0.4215, 0.2584, 0.7213], ["O", 0.324, 0.2904, 0.6769], ["O", 0.2019, 0.719, 0.7355], ["O", 0.153, 0.3018, 0.9608], ["La", 0.3669, 0.0216, 0.9244]]}, "definitions": "The barrier for holes is the channel's valence edge less the insulator's, and that for electrons is the insulator's conduction edge less the channel's. By our own rule, the glass's valence edge passes over one filled level for every 20 anions, which in oxides usually puts it 0.2 to 0.7 eV under the highest, and with nitrogen can put it further. Its conduction edge passes over up to as many empty levels that are spread over fewer than ten atoms.", "run_times": ["r²SCAN and HSE06 on the channel's crystal (4 atoms): 11 s on 16 vCPUs (Intel Xeon).", "melt, quench and vibrations of the glass with PET-MAD, 6 runs (95 atoms): 2,157 to 3,503 s each on 4 vCPUs (AMD EPYC).", "r²SCAN relaxation of the glass in the DFT code, 6 runs (95 atoms): 153 to 1,189 s each on 16 vCPUs (AMD EPYC, Intel Xeon).", "levels of the glass in the DFT code, once with HSE06 and twice with dielectric-dependent PBE0, 6 runs (95 atoms): 379 to 467 s each on 16 vCPUs (AMD EPYC, Intel Xeon).", "melt and quench of the insulator on the channel with PET-MAD, 10 runs (278 atoms): 1,157 to 1,548 s each on 16 vCPUs (AMD EPYC).", "r²SCAN relaxation of the stack in the DFT code, 10 runs (368 atoms): 582 to 1,525 s each on 16 vCPUs (Intel Xeon)."]}